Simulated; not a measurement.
{"formula": "K7Pt4(CN)16·6H2O", "space_group": "P-1", "property": "electric field gradients and quadrupole couplings", "method": {"name": "r²SCAN+rVV10", "program": "dft", "known_error": "In our tests on 74 crystals, 83 quadrupole couplings of various elements lay typically 10% from the measured ones, and within 25% four times in five, though small ones can be far off."}, "notes": ["The gradients are for atoms at rest. Vzz is the tensor's principal value of largest size. A coupling is the size of eQVzz/h, for the isotope's tabulated quadrupole moment Q (Stone, IAEA, INDC(NDS)-0833, 2021). A site's number counts its element's sites in the structure's order.", "Spin–orbit coupling is left out, which can move the gradients at and beside Pt. In our tests it moved some heavy elements' by next to nothing, and Bi's in Bi₂Se₃ by over half.", "Our tests had no ²H, and no ¹⁴N in a molecule. Where water or a CH₃, NH₃ or NH₄ group turns, a measured coupling is an average, and can be far smaller."], "caution": "Some of these results are doubtful; see the notes after them.", "values": {"sites": {"K1": {"Vzz_1e21_V_per_m2": 2.7, "asymmetry": 0.42, "isotope": "39K", "quadrupole_coupling_size_MHz": 3.94, "highest_NQR_line_MHz": 2.03}, "K2": {"Vzz_1e21_V_per_m2": -1.22, "asymmetry": 0.63, "isotope": "39K", "quadrupole_coupling_size_MHz": 1.78, "highest_NQR_line_MHz": 0.945}, "K3": {"Vzz_1e21_V_per_m2": -1.02, "asymmetry": 0.27, "isotope": "39K", "quadrupole_coupling_size_MHz": 1.49, "highest_NQR_line_MHz": 0.756}, "K4": {"Vzz_1e21_V_per_m2": -0.96, "asymmetry": 0.48, "isotope": "39K", "quadrupole_coupling_size_MHz": 1.4, "highest_NQR_line_MHz": 0.724}, "Pt1": {"Vzz_1e21_V_per_m2": null}, "Pt2": {"Vzz_1e21_V_per_m2": null}, "Pt3": {"Vzz_1e21_V_per_m2": null}, "C1": {"Vzz_1e21_V_per_m2": -5.17, "asymmetry": 0.05}, "C2": {"Vzz_1e21_V_per_m2": -5.23, "asymmetry": 0.04}, "C3": {"Vzz_1e21_V_per_m2": -5.2, "asymmetry": 0.02}, "C4": {"Vzz_1e21_V_per_m2": -5.25, "asymmetry": 0.02}, "C5": {"Vzz_1e21_V_per_m2": -5.31, "asymmetry": 0.04}, "C6": {"Vzz_1e21_V_per_m2": -5.21, "asymmetry": 0.04}, "C7": {"Vzz_1e21_V_per_m2": -5.08, "asymmetry": 0.03}, "C8": {"Vzz_1e21_V_per_m2": -5.28, "asymmetry": 0.03}, "O1": {"Vzz_1e21_V_per_m2": -15.1, "asymmetry": 0.79, "isotope": "17O", "quadrupole_coupling_size_MHz": 9.33, "highest_NQR_line_MHz": 2.55}, "O2": {"Vzz_1e21_V_per_m2": -14.0, "asymmetry": 0.82, "isotope": "17O", "quadrupole_coupling_size_MHz": 8.68, "highest_NQR_line_MHz": 2.36}, "O3": {"Vzz_1e21_V_per_m2": -14.2, "asymmetry": 0.83, "isotope": "17O", "quadrupole_coupling_size_MHz": 8.81, "highest_NQR_line_MHz": 2.4}, "N1": {"Vzz_1e21_V_per_m2": -7.4, "asymmetry": 0.0, "Vzz_axis": "towards a neighbouring C", "isotope": "14N", "quadrupole_coupling_size_MHz": 3.66, "highest_NQR_line_MHz": 2.75}, "N2": {"Vzz_1e21_V_per_m2": -7.4, "asymmetry": 0.04, "Vzz_axis": "towards a neighbouring C", "isotope": "14N", "quadrupole_coupling_size_MHz": 3.66, "highest_NQR_line_MHz": 2.78}, "N3": {"Vzz_1e21_V_per_m2": -7.45, "asymmetry": 0.05, "Vzz_axis": "towards a neighbouring C", "isotope": "14N", "quadrupole_coupling_size_MHz": 3.68, "highest_NQR_line_MHz": 2.8}, "N4": {"Vzz_1e21_V_per_m2": -7.49, "asymmetry": 0.03, "Vzz_axis": "towards a neighbouring C", "isotope": "14N", "quadrupole_coupling_size_MHz": 3.7, "highest_NQR_line_MHz": 2.8}, "N5": {"Vzz_1e21_V_per_m2": -7.46, "asymmetry": 0.02, "Vzz_axis": "towards a neighbouring C", "isotope": "14N", "quadrupole_coupling_size_MHz": 3.69, "highest_NQR_line_MHz": 2.78}, "N6": {"Vzz_1e21_V_per_m2": -7.15, "asymmetry": 0.06, "Vzz_axis": "towards a neighbouring C", "isotope": "14N", "quadrupole_coupling_size_MHz": 3.54, "highest_NQR_line_MHz": 2.71}, "N7": {"Vzz_1e21_V_per_m2": -7.66, "asymmetry": 0.01, "Vzz_axis": "towards a neighbouring C", "isotope": "14N", "quadrupole_coupling_size_MHz": 3.78, "highest_NQR_line_MHz": 2.85}, "N8": {"Vzz_1e21_V_per_m2": -7.01, "asymmetry": 0.02, "Vzz_axis": "towards a neighbouring C", "isotope": "14N", "quadrupole_coupling_size_MHz": 3.46, "highest_NQR_line_MHz": 2.61}, "H1": {"Vzz_1e21_V_per_m2": 4.06, "asymmetry": 0.12, "isotope": "2H", "quadrupole_coupling_size_MHz": 0.281, "highest_NQR_line_MHz": 0.219}, "H2": {"Vzz_1e21_V_per_m2": 3.87, "asymmetry": 0.11, "isotope": "2H", "quadrupole_coupling_size_MHz": 0.268, "highest_NQR_line_MHz": 0.208}, "H3": {"Vzz_1e21_V_per_m2": 4.12, "asymmetry": 0.12, "isotope": "2H", "quadrupole_coupling_size_MHz": 0.285, "highest_NQR_line_MHz": 0.222}, "H4": {"Vzz_1e21_V_per_m2": 4.17, "asymmetry": 0.1, "isotope": "2H", "quadrupole_coupling_size_MHz": 0.288, "highest_NQR_line_MHz": 0.224}, "H5": {"Vzz_1e21_V_per_m2": 3.5, "asymmetry": 0.11, "isotope": "2H", "quadrupole_coupling_size_MHz": 0.242, "highest_NQR_line_MHz": 0.188}, "H6": {"Vzz_1e21_V_per_m2": 3.88, "asymmetry": 0.11, "isotope": "2H", "quadrupole_coupling_size_MHz": 0.268, "highest_NQR_line_MHz": 0.209}}}, "structure": {"cell": {"a": 9.159, "b": 10.083, "c": 11.305, "alpha": 103.71, "beta": 110.64, "gamma": 106.25}, "sites": [["K", "1a", 0, 0, 0], ["K", "2i", -0.0059, 0.8304, 0.6088], ["K", "2i", 0.2806, 0.5716, 0.6756], ["K", "2i", 0.3732, 0.251, 0.869], ["Pt", "1c", 0, 0.5, 0], ["Pt", "1f", 0.5, 0, 0.5], ["Pt", "2i", 0.2343, 0.7468, 0.2579], ["C", "2i", 0.0297, 0.3636, 0.0999], ["C", "2i", 0.0786, 0.8517, 0.2323], ["C", "2i", 0.1339, 0.6647, 0.3685], ["C", "2i", 0.1874, 0.4972, 0.9504], ["C", "2i", 0.3288, 0.8401, 0.1508], ["C", "2i", 0.3266, 0.0361, 0.5552], ["C", "2i", 0.3855, 0.6362, 0.276], ["C", "2i", 0.4737, 0.1366, 0.4015], ["O", "2i", 0.2919, 0.4097, 0.4526], ["O", "2i", 0.2927, 0.8515, 0.8026], ["O", "2i", 0.337, 0.2407, 0.0916], ["N", "2i", 0.014, 0.0884, 0.7853], ["N", "2i", 0.0425, 0.2859, 0.1607], ["N", "2i", 0.0712, 0.6269, 0.4347], ["N", "2i", 0.2272, 0.0631, 0.5865], ["N", "2i", 0.2956, 0.5015, 0.9185], ["N", "2i", 0.383, 0.8974, 0.0888], ["N", "2i", 0.4708, 0.5697, 0.2768], ["N", "2i", 0.4546, 0.216, 0.3438], ["H", "2i", 0.2441, 0.3998, 0.3581], ["H", "2i", 0.2986, 0.8569, 0.8913], ["H", "2i", 0.3314, 0.3366, 0.1225], ["H", "2i", 0.3869, 0.3809, 0.465], ["H", "2i", 0.3749, 0.2216, 0.1759], ["H", "2i", 0.4044, 0.9238, 0.8265]], "relaxed_in": "r²SCAN+rVV10", "starting_structure": "a calculated one from the Materials Cloud three-dimensional crystals database, as copied in the data set Massive Atomic Diversity"}, "ground_state": {"method": "r²SCAN+rVV10", "program": "dft", "energy_above_hull_meV_per_atom": 151, "magnetic_order": "none"}, "notes_on_the_results": {"notes": ["In 10²¹ V/m², Vzz comes out as +60.3 (asymmetry 0.05) at Pt1, +62.1 (asymmetry 0.06) at Pt2 and +60.2 (asymmetry 0.02) at Pt3. That isn't given as a value, since it's what is left of large parts that cancel, on which our codes have disagreed.", "By Löwdin's projections, N4's p orbital along the axis of Vzz holds 1.48 electrons, and the two across it 1.18 each on average; N5's p orbital along the axis of Vzz holds 1.48 electrons, and the two across it 1.18 each on average; N7's p orbital along the axis of Vzz holds 1.49 electrons, and the two across it 1.16 each on average. These counts move charge from anions to cations, so they compare only between sites with like neighbours, and to about 0.03 electron. In our tests such counts followed large changes of a gradient, but not always those of about 10%.", "At K1, K2, K3, K4, C1, C2, C3, C4, C5, C6, C7, C8, O1, O2, O3, H1, H2, H3, H4, H5 and H6, a coarser mesh of k-points may change the gradient by up to a quarter, or by 0.04 × 10²¹ V/m² where it is small.", "Where the asymmetry is near 1, Vzz's sign and axis say little.", "The remaining notes are on the crystal's structure and ground state.", "The ground state's Fermi level lies about 0.7 eV below a gap of about 0.8 eV, with 1 hole between them for every 61 atoms."]}, "run_times": {"this_property": ["r²SCAN+rVV10 single point with electric field gradients, 2 runs (61 atoms): 64 s (150 k-points) and 89 s (72 k-points) on 16 vCPUs.", "r²SCAN+rVV10 single point (61 atoms, 120 k-points): 91 s on 16 vCPUs (AMD EPYC).", "Together these used 65 vCPU-minutes."]}}